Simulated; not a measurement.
{"formula": "In3SbS6", "space_group": "P2_1/m", "property": "effective masses", "method": {"name": "r²SCAN+rVV10 without spin–orbit coupling or phonons, as the bare bands' conductivity masses, averaged over each edge's carriers at 300 K", "program": "The DFT code and BoltzTraP2 26.3.1", "known_error": "In our tests against HSE06 with spin–orbit coupling, r²SCAN's mean masses were 8% off for the electrons of 12 semiconductors and 13% off for the holes of nine, which were mostly too light."}, "notes": ["A carrier's mass is the harmonic mean over directions.", "The distance to the next band is the least at one k-point, among the states within 0.1 eV of the edge.", "Spin–orbit coupling on its heavy atoms can change the masses markedly.", "Coordinates of k are in the reciprocal axes of the conventional cell.", "The remaining notes are on the crystal's structure and ground state.", "The gap in r²SCAN+rVV10 is typically 20 to 30% too narrow, by our tests."], "caution": "The crystal's structure or ground state is in some doubt; see the notes after the results.", "values": {"electron_mass_mₑ": 0.54, "electron_masses_by_direction_mₑ": {"along b": 0.33, "at 2° from c": 0.52, "at 2° from the normal to the bc plane": 1.5}, "electron_density_of_states_mass_mₑ": 1.4, "effective_density_of_conduction_states_at_300_K_per_cm3": 4e+19, "conduction_bottom_at": "near k = (0.01, 0, 0.24)", "distance_to_the_next_conduction_band_eV": 0.0, "hole_mass_mₑ": 2.1, "hole_masses_by_direction_mₑ": {"at 19° from a": 1.7, "along b": 1.8, "at 19° from the normal to the ab plane": 3.5}, "hole_density_of_states_mass_mₑ": 3.3, "effective_density_of_valence_states_at_300_K_per_cm3": 1.5e+20, "valence_top_at": "Γ", "distance_to_the_next_valence_band_eV": 0.06}, "structure": {"cell": {"a": 12.274, "b": 3.861, "c": 10.661, "beta": 114.55}, "sites": [["In", "2e", 0.0306, 0.25, 0.152], ["In", "2e", 0.3671, 0.25, 0.8963], ["In", "2e", 0.788, 0.25, 0.5088], ["Sb", "2e", 0.4086, 0.25, 0.3196], ["S", "2e", 0.0656, 0.25, 0.4003], ["S", "2e", 0.1086, 0.25, 0.9591], ["S", "2e", 0.4107, 0.25, 0.557], ["S", "2e", 0.5815, 0.25, 0.9187], ["S", "2e", 0.7469, 0.25, 0.2608], ["S", "2e", 0.7554, 0.25, 0.7298]], "relaxed_in": "r²SCAN+rVV10", "starting_structure": "a calculated one from the Alexandria database"}, "ground_state": {"method": "r²SCAN+rVV10", "program": "dft", "energy_above_hull_meV_per_atom": 32, "magnetic_order": "none"}, "notes_on_the_results": {"notes": ["The remaining notes are on the crystal's structure and ground state.", "The crystal's relaxation moved far from the starting structure.", "The crystal's strongest bonds, judged by their lengths, formed layers before its relaxation, and now form a three-dimensional network."]}, "run_times": {"this_property": ["r²SCAN+rVV10 single point with band energies, 6 runs (20 atoms, 18 k-points): from 11 s (bands at 44 k-points) to 66 s (bands at 261 k-points) on 16 vCPUs, summing to 4.1 min.", "r²SCAN+rVV10 single point with band energies (20 atoms, 18 k-points, bands at 2 k-points): 17 s on 4 vCPUs (AMD EPYC).", "BoltzTraP2, band interpolation and Boltzmann transport (20 atoms, 7 bands, 795 irreducible k-points): 24 s on 4 vCPUs (Intel Xeon).", "Together these used 69 vCPU-minutes."]}}